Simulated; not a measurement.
{"formula": "Y4Ga2N", "space_group": "I4/mmm", "property": "orbital make-up of the electronic states", "method": {"name": "r²SCAN, with Löwdin's projections of the states", "program": "our DFT code", "known_error": "In our tests on 61 crystals, our DFT code and VASP agreed within 0.05 eV on a centre and 1 point on a share nine times in ten, but another choice of orbitals often changes a share by 10 to 60% of itself, and typically moves a centre by 0.1 eV, or by 0.3 for an early metal's d and 0.7 for a metal's p."}, "notes": ["Our DFT code projects the states on free atoms' orbitals, made orthogonal by Löwdin's method, and our own script averages over energy, so counts and shares are approximate.", "A shell's centre is the mean energy of the middle 80% of its filled states, over all its element's atoms, and its marks are the means around their 10% and 90% points. Its count includes its share of the bonds, so a formally empty shell has one too.", "What a shell has below the lowest energy that is counted, as in the 2s bands of N, O and F, is left out, so its count can be short.", "Energies are from the Fermi level, and states are counted down to −12 eV, or −17 for Ga 4s. A shell may have gaps between its marks, so its centre is a mean and needn't be a level. Weight in a distant band can pull a mark far out, and the centre too.", "Densities of states are of both spins, and are converged to about 5%, except beside narrow peaks and in dips. Those at the Fermi level are averaged over about 0.1 eV, so beside a steep edge they take in its tail.", "The rest of the states lies in shells that aren't named, such as most elements' outer s, or in no orbital, as between the atoms. Most metals' empty p shells aren't projected on, so their neighbours' counts and shares take in part of that weight.", "The d shell of Y is wide enough to take in part of the neighbours' states, so its weight in the filled states and at the Fermi level can be too high."], "structure": {"cell": {"a": 4.64, "c": 15.15}, "sites": [["Y", "4c", 0, 0.5, 0], ["Y", "4e", 0, 0, 0.1705], ["Ga", "4e", 0, 0, 0.3662], ["N", "2a", 0, 0, 0]], "relaxed_in": "r²SCAN", "starting_structure": "a calculated one from the Alexandria database"}, "values": {"filled_shells": {"Y 4d": {"electrons_per_atom": 1.8, "centre_eV": -1.92, "lower_mark_eV": -5.2, "upper_mark_eV": -0.3}, "Ga 4s": {"electrons_per_atom": 1.2, "centre_eV": -5.91, "lower_mark_eV": -6.5, "upper_mark_eV": -4.5}, "Ga 4p": {"electrons_per_atom": 2.6, "centre_eV": -1.16, "lower_mark_eV": -2.5, "upper_mark_eV": -0.3}, "N 2p": {"electrons_per_atom": 4.1, "centre_eV": -3.48, "lower_mark_eV": -4.4, "upper_mark_eV": -2.2}}, "states_at_the_fermi_level_per_eV_per_atom": 0.44, "mean_states_per_eV_per_atom_in_ranges_from_the_fermi_level": {"−1.5 to 0 eV": 0.76, "−0.3 to 0 eV": 0.66, "0 to 0.3 eV": 0.28, "0 to 1.5 eV": 0.5}, "shares_at_the_fermi_level_percent": {"Y 4d": 58, "Ga 4p": 37, "N 2p": 1, "Ga 4s": 1, "the rest": 4}, "states_at_the_fermi_level_per_eV_per_atom_of_its_element": {"Y 4d": 0.44, "Ga 4s": 0.009, "Ga 4p": 0.57, "N 2p": 0.019}}, "ground_state": {"method": "r²SCAN", "program": "our DFT code", "energy_above_hull_meV_per_atom": 83, "magnetic_order": "none"}, "notes_on_the_results": {"notes": ["Within 1.5 eV of the Fermi level the density of states, per eV and atom and averaged over about 0.1 eV, is highest (1.40) at −0.80 eV. It stays above half of that from −1.28 to −0.58 eV. Within 1.5 eV of the Fermi level it is lowest (0.20) at +0.30 eV."]}, "run_times": {"this_property": ["Our DFT code, r²SCAN single point with density of states (7 atoms, 8×8×8 k-mesh, 15×15×15 k-mesh for the density of states): 15 s on 16 vCPUs (AMD EPYC)."]}}